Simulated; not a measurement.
{"title": "Os dissolved in TiSi₂", "series": ["Guests in TiSi₂, between the sites", "Guests in TiSi₂, on the Si site", "Guests in TiSi₂, on the Ti site", "Os in silicides, between the sites", "Os in silicides, on a metal's site", "Os in silicides, on a non-metal's site"], "method": "Plane-wave PAW DFT in our DFT code, in a neutral periodic cell of the ideal crystal, of fixed size, at 0 K, with no zero-point energy or spin–orbit coupling. The learned potential PET-OMat-S 1.0 proposed starting structures, and gives none of the values. r²SCAN relaxed them with quicker settings: a 2×2×2 k-mesh, a smearing of 0.2 eV, coarser grids, larger cores for a host's late metals, and plane waves that fade out around 390 eV. r²SCAN's energies are single points at those structures, on a 6×6×5 mesh (interpolated from a coarser one) with that cutoff at 570 eV and a search for lower electronic and magnetic states, and are extrapolated from a smearing of 0.1 eV to none. PBEsol, RPBE and optB86b-vdW gave single points on the coarse mesh, with spin only where r²SCAN has moments and with those structures stretched to each one's own lattice, and take r²SCAN's correction for the mesh.", "definitions": "A solution energy is that of putting one guest atom in the crystal, and is positive where that costs energy. The guest comes from hexagonal close-packed Os. A removed host atom goes to a reservoir at either of two limits. Each is where the host meets that pure element (hexagonal close-packed Ti; diamond-cubic Si) or, if that comes first, where the other element's vacancies cost nothing. Each method has its own limits, which are named as in r²SCAN. These are outer bounds, which ignore antisites, the host's other compounds and any that the guest would form. A relaxation volume is by how much the defect would swell the crystal at a fixed shape (which the bulk modulus also assumes), from the cell's pressure. The strain energy is roughly what that swelling would take off the solution energy, and hasn't been taken off. A route's highest saddle includes the making of any vacancy, and so is its activation energy in equilibrium, along its easiest direction. Routes and sites that aren't listed aren't compared, and may be lower.", "known_errors": "These solution energies haven't been checked against measurements. Interstitials' barriers in compounds haven't been checked against measurements. In compounds, activation energies were on average 51% off the measured ones, and 9 of 10 were too high. That misses our mark for the values. In tests, a final mesh 1.6 times as dense moved 9 solution energies by 0.03 eV on average (0.9% of their size, and 0.06 eV at most). Cells of twice the size moved 15 solution energies by 0.05 eV on average (1.4% of their size, and 0.19 eV at most). VASP in our DFT code's place moved 9 solution energies by 0.01 eV on average (0.3% of their size, and 0.03 eV at most).", "host": {"name": "TiSi₂", "structure": "the C54 phase", "space_group": "Fddd (70)", "r²SCAN lattice constants, Å": [4.779, 8.227, 8.523], "r²SCAN bulk modulus, GPa": 151, "supercell": "96 sites, at least 11.85 Å from their images", "formation energy, eV per atom": {"r²SCAN": -0.53, "PBEsol": -0.67, "RPBE": -0.52, "optB86b-vdW": -0.55}, "r²SCAN mean Bader charges, e": {"Ti": 1.25, "Si": -0.62}, "r²SCAN chemical potentials, in eV from the pure elements'": {"Ti-rich": {"Ti": 0.0, "Si": -0.79}, "Si-rich": {"Ti": -1.59, "Si": 0.0}}}, "sites": {"on the Ti site": {"solution energy, eV": {"against pure Ti": {"r²SCAN": 0.75, "PBEsol": 0.76, "RPBE": 0.76, "optB86b-vdW": 0.83}, "Ti-rich": {"r²SCAN": 0.75, "PBEsol": 0.76, "RPBE": 0.76, "optB86b-vdW": 0.83}, "Si-rich": {"r²SCAN": -0.84, "PBEsol": -1.25, "RPBE": -0.79, "optB86b-vdW": -0.83}}, "agreement": "r²SCAN, PBEsol, RPBE and optB86b-vdW put its value against pure Ti from 0.75 to 0.83 eV, a spread of 11% of r²SCAN's value.", "in r²SCAN": {"guest's nearest atoms' distances, Å": {"Si": [2.54, 2.54, 2.54, 2.54, 2.78, 2.78, 2.78, 2.78, 2.78, 2.79], "Ti": [3.2, 3.2, 3.2, 3.2]}, "guest's Bader charge, e": -1.11, "guest's Bader volume, Å³": 19.7, "guest's moment, μB": 0.0, "relaxation volume, Å³": -6.3, "those distances in the perfect crystal, Å": {"Si": [2.55, 2.55, 2.55, 2.55, 2.74, 2.74, 2.74, 2.74, 2.78, 2.78], "Ti": [3.19, 3.19, 3.19, 3.19]}, "guest's distance from the site, Å": 0.0, "largest move of a host atom, Å": 0.06, "strain energy of the fixed cell, eV": 0.01, "atoms around the guest (x y z from it, Å)": "Si -1.20 -0.77 -2.10; Si 1.20 0.76 -2.10; Si -1.20 0.76 2.10; Si 1.20 -0.77 2.10; Si 2.42 1.36 0.03; Si -2.42 1.36 -0.03; Si 2.42 -1.37 -0.03; Si -2.42 -1.37 0.03; Si 0.00 2.78 0.00; Si 0.00 -2.79 0.00; Ti -1.19 2.07 -2.13; Ti 1.19 2.06 2.13; Ti 1.19 -2.07 -2.13; Ti -1.19 -2.07 2.13"}}, "on the Si site": {"solution energy, eV": {"against pure Si": {"r²SCAN": 1.5, "PBEsol": 1.81, "RPBE": 1.48, "optB86b-vdW": 1.57}, "Ti-rich": {"r²SCAN": 0.71, "PBEsol": 0.8, "RPBE": 0.71, "optB86b-vdW": 0.74}, "Si-rich": {"r²SCAN": 1.5, "PBEsol": 1.81, "RPBE": 1.48, "optB86b-vdW": 1.57}}, "agreement": "r²SCAN, PBEsol, RPBE and optB86b-vdW put its value against pure Si from 1.48 to 1.81 eV, a spread of 22% of r²SCAN's value.", "in r²SCAN": {"guest's nearest atoms' distances, Å": {"Si": [2.55, 2.55, 2.64, 2.64, 2.77, 3.02, 3.02], "Ti": [2.56, 2.56, 2.56, 2.85, 2.85]}, "guest's Bader charge, e": -1.31, "guest's Bader volume, Å³": 19.7, "guest's moment, μB": 0.0, "relaxation volume, Å³": 3.5, "those distances in the perfect crystal, Å": {"Si": [2.52, 2.52, 2.67, 2.79, 2.79, 3.19, 3.19, 3.19, 3.19], "Ti": [2.55, 2.55, 2.74, 2.74, 2.78]}, "guest's distance from the site, Å": 0.26, "largest move of a host atom, Å": 0.16, "strain energy of the fixed cell, eV": 0.0, "atoms around the guest (x y z from it, Å)": "Si 1.13 0.89 -2.11; Si -1.13 0.88 2.11; Ti 0.00 -2.56 0.00; Ti -1.23 -0.44 -2.20; Ti 1.22 -0.44 2.20; Si 2.37 -1.16 0.00; Si -2.37 -1.16 0.00; Si 0.00 2.77 0.00; Ti -2.38 1.57 0.00; Ti 2.38 1.57 0.00; Si 1.19 -1.78 -2.13; Si -1.19 -1.78 2.13; Si -1.20 2.32 -2.15; Si 1.20 2.32 2.15"}}, "added, as an interstitial": {"solution energy, eV": {"r²SCAN": 2.71, "PBEsol": 3.1, "RPBE": 2.71, "optB86b-vdW": 2.84}, "agreement": "r²SCAN, PBEsol, RPBE and optB86b-vdW put it from 2.71 to 3.10 eV, a spread of 14% of r²SCAN's value.", "in r²SCAN": {"form": "The guest lies off the sites, 1.36 Å from the nearest. Empty or shared site: Si (1.4 Å from the guest). An atom of Si (2.3 Å from the guest) lies off the sites, 2.26 Å from an atom of Si.", "guest's nearest atoms' distances, Å": {"Si": [2.23, 2.27, 2.3, 2.32], "Ti": [2.58, 2.61, 2.66, 2.79]}, "guest's Bader charge, e": -2.76, "guest's Bader volume, Å³": 23.1, "guest's moment, μB": 0.0, "relaxation volume, Å³": 27.4, "atoms around the guest (x y z from it, Å)": "Si 1.90 0.66 0.95; Si -1.90 -0.16 1.23; Si 0.25 -1.52 -1.70; Si 0.08 1.62 -1.65; Ti 1.42 -2.06 0.61; Ti -1.08 2.29 0.63; Ti -2.21 0.04 -1.49; Ti 0.17 0.10 2.78; Ti 2.51 0.08 -1.51", "strain energy of the fixed cell, eV": 0.26}}}, "compared": {"Ti-rich": {"lowest of these sites": {"r²SCAN": "Si site", "PBEsol": "Ti site", "RPBE": "Si site", "optB86b-vdW": "Si site"}, "each route's highest saddle over the guest on its lowest site, eV": {"as an interstitial": {"r²SCAN": 2.5, "PBEsol": 2.83, "RPBE": 2.48, "optB86b-vdW": 2.55}, "by Ti vacancies": {"r²SCAN": 8.29, "PBEsol": 8.4, "RPBE": 7.64, "optB86b-vdW": 7.95}}, "lowest of these routes": {"r²SCAN": "as an interstitial", "PBEsol": "as an interstitial", "RPBE": "as an interstitial", "optB86b-vdW": "as an interstitial"}}, "Si-rich": {"lowest of these sites": {"r²SCAN": "Ti site", "PBEsol": "Ti site", "RPBE": "Ti site", "optB86b-vdW": "Ti site"}, "each route's highest saddle over the guest on its lowest site, eV": {"as an interstitial": {"r²SCAN": 4.04, "PBEsol": 4.84, "RPBE": 3.98, "optB86b-vdW": 4.12}, "by Ti vacancies": {"r²SCAN": 6.66, "PBEsol": 6.39, "RPBE": 6.04, "optB86b-vdW": 6.21}}, "lowest of these routes": {"r²SCAN": "as an interstitial", "PBEsol": "as an interstitial", "RPBE": "as an interstitial", "optB86b-vdW": "as an interstitial"}}}, "run_times": ["r²SCAN relaxation of the perfect supercell, in our DFT code (96 atoms): 31 s on 16 vCPUs (AMD EPYC).", "r²SCAN single points at the full cutoff, on the fine mesh with a search for lower electronic states, and on the coarse mesh, in our DFT code (96 atoms): 706 s on 16 vCPUs (AMD EPYC).", "single points in PBEsol, RPBE, optB86b-vdW, in our DFT code (96 atoms): 166 s on 8 vCPUs (Intel Xeon).", "relaxations of a reference crystal or molecule in each functional, in our DFT code, 8 runs (2 to 8 atoms): 11 to 185 s each on 8 vCPUs (AMD EPYC, Intel Xeon).", "a search for single sites' forms with the learned potential PET-OMat-S 1.0, which only proposes structures, 2 runs (96 atoms): 44 to 45 s each on 4 vCPUs (AMD EPYC).", "r²SCAN relaxations of one site, in our DFT code, 2 runs (96 atoms): 169 to 189 s each on 8 vCPUs (AMD EPYC 9755, Intel Xeon 6975P-C).", "r²SCAN single points at the full cutoff, on the fine mesh with a search for lower electronic states, and on the coarse mesh, in our DFT code, 6 runs (96 to 97 atoms): 26 to 31 s each on one H100.", "single points in PBEsol, RPBE, optB86b-vdW, in our DFT code, 3 runs (96 to 97 atoms): 9 to 20 s each on one H100.", "a search for forms and paths with the learned potential PET-OMat-S 1.0, which only proposes structures (97 atoms): 933 s on 8 vCPUs (AMD EPYC).", "a stretch of the search for the lowest path, which is many r²SCAN relaxations and elastic bands, in our DFT code (97 atoms): 262 s on one H100."]}